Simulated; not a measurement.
{"formula": "Ca2LaAl9", "space_group": "R-3m", "property": "orbital make-up of the electronic states", "method": {"name": "r²SCAN, with Löwdin's projections of the states", "program": "our DFT code", "known_error": "In our tests on 61 crystals, our DFT code and VASP agreed within 0.05 eV on a centre and 1 point on a share nine times in ten, but another choice of orbitals often changes a share by 10 to 60% of itself, and typically moves a centre by 0.1 eV, or by 0.3 for an early metal's d and 0.7 for a metal's p."}, "notes": ["Our DFT code projects the states on free atoms' orbitals, made orthogonal by Löwdin's method, and our own script averages over energy, so counts and shares are approximate.", "A shell's centre is the mean energy of the middle 80% of its filled states, over all its element's atoms, and its marks are the means around their 10% and 90% points. Its count includes its share of the bonds, so a formally empty shell has one too.", "Energies are from the Fermi level, and states are counted down to −12 eV, or −17 for La 5d and Al 3p. A shell may have gaps between its marks, so its centre is a mean and needn't be a level. Weight in a distant band can pull a mark far out, and the centre too.", "Densities of states are of both spins, and are converged to about 5%, except beside narrow peaks and in dips. Those at the Fermi level are averaged over about 0.1 eV, so beside a steep edge they take in its tail.", "The rest of the states lies in shells that aren't named, such as most elements' outer s, or in no orbital, as between the atoms. Most metals' empty p shells aren't projected on, so their neighbours' counts and shares take in part of that weight.", "The empty d shell of Ca is projected on for the shares, and not for the counts.", "The d shells of Ca and La are wide enough to take in part of the neighbours' states, so their weight in the filled states and at the Fermi level can be too high.", "The f shell of La is empty in the free atom, so its count is mixed in from other states, and its weight in the filled states and at the Fermi level depends much on the projection."], "values": {"filled_shells": {"La 5d": {"electrons_per_atom": 2.4, "centre_eV": -2.15, "lower_mark_eV": -6.2, "upper_mark_eV": -0.3}, "La 4f": {"electrons_per_atom": 0.2, "centre_eV": -1.38, "lower_mark_eV": -4.3, "upper_mark_eV": -0.1}, "Al 3p": {"electrons_per_atom": 2.3, "centre_eV": -3.3, "lower_mark_eV": -7.4, "upper_mark_eV": -0.7}}, "states_at_the_fermi_level_per_eV_per_atom": 0.48, "mean_states_per_eV_per_atom_in_ranges_from_the_fermi_level": {"−1.5 to 0 eV": 0.41, "−0.3 to 0 eV": 0.44, "0 to 0.3 eV": 0.4, "0 to 1.5 eV": 0.46}, "shares_at_the_fermi_level_percent": {"Al 3p": 48, "La 5d": 16, "Ca 3d": 12, "La 4f": 3, "the rest": 21}, "states_at_the_fermi_level_per_eV_per_atom_of_its_element": {"Ca 3d": 0.34, "La 5d": 0.93, "La 4f": 0.16, "Al 3p": 0.31}}, "structure": {"cell": {"a": 5.648, "c": 26.685}, "sites": [["Ca", "6c", 0, 0, 0.142], ["La", "3a", 0, 0, 0], ["Al", "3b", 0, 0, 0.5], ["Al", "6c", 0, 0, 0.3354], ["Al", "18h", 0.1643, 0.8357, 0.2513]], "relaxed_in": "r²SCAN", "starting_structure": "a calculated one from the Alexandria database"}, "ground_state": {"method": "r²SCAN", "program": "our DFT code", "energy_above_hull_meV_per_atom": 0, "magnetic_order": "none"}, "notes_on_the_results": {"notes": ["Within 1.5 eV of the Fermi level the density of states, per eV and atom and averaged over about 0.1 eV, is highest (0.63) at +1.20 eV. Within 1.5 eV of the Fermi level it is lowest (0.32) at +0.35 eV."]}, "run_times": {"this_property": ["Our DFT code, r²SCAN single point with density of states, 2 runs (12 atoms, 8×8×8 k-mesh, 14×14×14 k-mesh for the density of states): 25 to 27 s each on 16 vCPUs (AMD EPYC).", "Of these, the runs added for the analysis of the shells (methods run: r²SCAN) used 6.7 vCPU-minutes.", "Of these, the runs added for the analysis of the Fermi level (methods run: r²SCAN) used 7.2 vCPU-minutes.", "A calculation may also rest on runs that weren't added for it."]}}